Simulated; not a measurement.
{"formula": "LaTiO3", "space_group": "Pm-3m", "property": "magnetic moments under pressure", "method": {"name": "r²SCAN+U (U = 1.4 eV on Ti), from cells of slightly less and more volume with the shape and atoms relaxed, at 0 K", "program": "dft", "known_error": "In our tests of r²SCAN on three strongly magnetic metals, the net moment's fall with pressure was within 12% of the measured one in two of them, but three times too small in YFe₂, and in 29 crystals whose d ln m/d ln V was 1 or more, another meta-GGA found no magnetic order in half, and typically differed by a factor of two in the rest."}, "notes": ["The remaining notes are on the crystal's structure and ground state.", "A real form can lie above another if it is made at high pressure or temperature. DFT can also misrank two forms, as r²SCAN puts rutile above anatase, and hcp Co above bcc.", "r²SCAN+U can choose the wrong magnetic order, or give one to a crystal that really has none.", "A U can give moments to a compound with one d electron that really has none, as it does the metal SrVO₃, and VO₂, whose ions really pair."], "caution": "Some of these results are doubtful; see the notes after them.", "structure": {"cell": {"a": 3.947}, "sites": [["La", "1a", 0, 0, 0], ["Ti", "1b", 0.5, 0.5, 0.5], ["O", "3c", 0, 0.5, 0.5]], "relaxed_in": "r²SCAN+U (U = 1.4 eV on Ti)", "starting_structure": "a calculated one from the Materials Project"}, "values": {"log_moment_slope_with_log_volume": null, "hydrostatic_bulk_modulus_GPa": 189}, "ground_state": {"method": "r²SCAN+U", "program": "dft", "energy_above_hull_meV_per_atom": 107, "magnetic_order": "ferromagnetic"}, "notes_on_the_results": {"notes": ["With 2% less and more volume (steps of 0.02 in ln V), and the shape and atoms relaxed, in the same magnetic order, the pressure changes by +3.92 and −3.65 GPa, which is a bulk modulus of 189 GPa.", "The integral of the spin density's size, which is 0.21 μB per atom, changes by −5.19% when squeezed and by +2.79% when stretched. Those make no single slope, as where the spin state changes. The squeezed side alone gives a d ln m/d ln V of 2.60 and the stretched side 1.40, and neither counts as a result.", "Its elastic constants didn't settle whether the structure is mechanically stable, and these results are for it with its symmetry kept.", "The remaining notes are on the crystal's structure and ground state.", "The crystal lies 107 meV per atom above another structure of this formula, a measured one (COD 1532652) in space group Pnma.", "The crystal comes out as a metal with its U, which suits insulators: a U favours moments, and an order of charges or orbitals that would open a gap can be missed."]}, "run_times": {"this_property": ["r²SCAN+U relaxation in a fixed cell, 3 runs (5 atoms, 1,458 k-points, spin-polarised, 1 step): 31 to 33 s each on 4 vCPUs (Intel Xeon), summing to 95 s."]}}